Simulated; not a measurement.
{"formula": "Cr2PaSbO8", "space_group": "I-4m2", "property": "Mössbauer parameters", "of": {"nucleus": "121Sb"}, "method": {"name": "r²SCAN", "program": "dft", "known_error": "In our tests its isomer shifts missed 16 measured ones by 0.5 mm/s on average, and its quadrupole couplings missed 83 measured ones of various elements, three of them Sb's, by 10% in the median."}, "notes": ["The parameters are for atoms at rest. Velocities are for the γ ray of 37.13 keV. They are calculated without the U, on the structure and in the magnetic order that r²SCAN+U gave. The coupling is eQVzz, for the ground level's tabulated quadrupole moment Q of −543 mb (Stone, IAEA, INDC(NDS)-0833, 2021).", "The hyperfine field rests on the calculated magnetic order, leaves out its orbital and dipolar parts, and isn't given as a value. At Sb in Pd₂MnSb it was 15% too large (Phys. Rev. C 13, OSTI 7362589).", "The isomer shift is against InSb, from the density at the nucleus by a straight line that is fitted to the measured shifts of 16 sites. In our tests that line put InSb itself at +0.47 mm/s, and not at zero. How well it ranks similar crystals hasn't been tested.", "Spin–orbit coupling is left out, which can move the gradients at and beside Pa and Sb. In our tests it moved some heavy elements' by next to nothing, and Bi's in Bi₂Se₃ by over half.", "The gradients are those of the magnetic state, whose order, uneven filling of the orbitals or slight distortion can give a site a gradient or an asymmetry that the structure's symmetry forbids.", "The remaining notes are on the crystal's structure and ground state.", "Few compounds of Pa have been made, so a missing competing phase is likelier than usual.", "r²SCAN+U can choose the wrong magnetic order, or give one to a crystal that really has none."], "caution": "The crystal's structure or ground state is in some doubt; see the notes after the results.", "structure": {"cell": {"a": 7.04, "c": 6.468}, "sites": [["Cr", "2a", 0, 0, 0], ["Cr", "2c", 0, 0.5, 0.25], ["Pa", "2b", 0, 0, 0.5], ["Sb", "2d", 0, 0.5, 0.75], ["O", "8i", 0.18, 0, 0.1907], ["O", "8i", 0.3126, 0, 0.5692]], "relaxed_in": "r²SCAN+U (U = 1 eV on Cr)", "starting_structure": "a calculated one from the Alexandria database"}, "values": {"sites": {"Sb": {"isomer_shift_mm_per_s": -11.1, "quadrupole_coupling_mm_per_s": -2.0, "Vzz_1e21_V_per_m2": 4.56, "asymmetry": 0, "Vzz_axis": "along c", "contact_hyperfine_field_T": null}}}, "ground_state": {"method": "r²SCAN+U", "program": "dft", "energy_above_hull_meV_per_atom": 324, "magnetic_order": "ferromagnetic", "kind_of_order_is_decided_in_this_method": false}, "notes_on_the_results": {"notes": ["At Sb the calculation gives a contact hyperfine field of −33.6 T, counted as positive along the crystal's net spin moment.", "By Löwdin's projections, Sb's valence shell holds 1.83 s and 1.54 p electrons, of which the p orbital along the axis of Vzz holds 0.51 electrons, and the two across it 0.51 each on average. These counts move charge from anions to cations, so they compare only between sites with like neighbours, and to about 0.03 electron. In our tests an imbalance of under 0.2 electron followed the gradient poorly. In a few test crystals an s electron was worth about −19 mm/s of shift, and a p electron +1.", "The remaining notes are on the crystal's structure and ground state.", "The magnetic order is undecided, since the lowest states are too close to rank with confidence.", "The gap depends on the order: in r²SCAN+U and on the same k-points, another state, with opposed spins and no net moment, has a gap that is 0.20 eV wider.", "The electrons with a U may settle in several states, and this is the lowest that a search found in this cell.", "In our tests on oxides of tetravalent or pentavalent Cr, so narrow a gap in r²SCAN with a U was typically a quarter of HSE06's. So it may be several times too narrow, though the only one that we could set against measurement was too wide."]}, "run_times": {"this_property": ["r²SCAN single point, 3 runs (12 atoms, spin-polarised): from 32 s (4×4×4 k-mesh) to 83 s (256 k-points) on 4 vCPUs (Intel Xeon), summing to 3.0 min.", "r²SCAN single point with electric field gradients (12 atoms, 256 k-points, spin-polarised): 34 s on 4 vCPUs (Intel Xeon).", "Together these used 14 vCPU-minutes."]}}